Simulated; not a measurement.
{"formula": "TaW3", "space_group": "Fm-3m", "property": "dilute substitutional solute", "of": {"solute": "Zr"}, "method": {"name": "r²SCAN supercell, relaxed in a fixed cell and corrected for its strain", "program": "dft", "known_error": "In pure non-magnetic metals, plain r²SCAN missed 22 measured heats of solution by 0.13 eV on average and up to 0.5, 32 changes of volume by 0.6 Å³ and up to 3.8, with transition metals' the worst, and 18 bindings with a vacancy by 0.07 eV and up to 0.2, and all three heats at saturation were 0.3 to 0.7 eV too high; no compound was checked."}, "notes": ["One atom of Zr took the place of one of Ta or W in a supercell of 64 atoms that repeats every 11.1 Å, and the atoms were relaxed in the fixed cell. Each of three unlike sites was calculated.", "No site between the atoms was calculated. Each relaxation kept its starting symmetry, so a lower form with less would have been missed. Zero-point motion and the entropy of vibrations are left out.", "Only the kinds of vacancy beside the solute were calculated, and the host's commonest may be another.", "An element's sites are numbered in the order in which the structure lists them.", "The values leave out spin–orbit coupling."], "structure": {"cell": {"a": 6.39}, "sites": [["Ta", "4a", 0, 0, 0], ["W", "4b", 0.5, 0.5, 0.5], ["W", "8c", 0.25, 0.25, 0.25]], "relaxed_in": "r²SCAN", "starting_structure": "an ordered model of a disordered alloy, made by putting other elements into a structure from the Materials Project or the Crystallography Open Database and relaxing it with the learned potential PET-OMat"}, "values": {"replaces": "Ta", "heat_of_solution_from_its_element_eV": 0.56, "chemical_potential_of_the_replaced_atom_for_that_heat_from_its_element_eV": -0.29, "heat_of_solution_at_saturation_eV": 0.9, "change_of_volume_Å3_per_solute_atom": 2.4, "strongest_binding_with_a_neighbouring_vacancy_that_is_not_rare_at_that_chemical_potential_eV": 0.37, "that_vacancy_is_of": "W"}, "ground_state": {"method": "r²SCAN", "program": "dft", "energy_above_hull_meV_per_atom": 6, "magnetic_order": "none"}, "notes_on_the_results": {"notes": ["Its heat of solution on Ta is 0.56 eV, counted from ω-Zr (space group P6/mmm, lower in r²SCAN than its usual form). That is for the growth of the host that favours the solute most, with a chemical potential, counted from the element at 0 K, of −0.29 eV for Ta, in equilibrium with solid TaW₅ from Alexandria. It would be 0.82 eV on W1 and 0.88 eV on W2, in the growth that favours each. At saturation the heat on Ta is 0.90 eV, with chemical potentials, counted from the elements at 0 K, of −0.34 eV for Zr and −0.29 eV for Ta, in equilibrium with solid TaW₅ from Alexandria and solid ZrW₂ from the Materials Project. That heat depends on how stable solid TaW₅ really is, for which only a predicted structure was used. The higher that is, the less dissolves.", "Relaxing moves the nearest atoms: 14 W by 0.02 Å outwards on average. By the cell's stress and the host's bulk modulus, each atom of Zr would swell the crystal by 2.4 Å³, or 15% of a mean atom's volume. The Zr has next to no moment.", "Its binding energy with a vacancy of W2 at 2.77 Å is 0.37 eV, so they attract. There the Zr, which is on Ta, moves 0.21 Å towards the empty site. With other neighbours it is −0.09 eV for W1 at 3.19 Å. Each is counted from the solute and the vacancy in cells of their own, with every cell corrected for its strain. A lone vacancy takes 3.85 eV on W2 and 5.54 eV on W1, in the growth for which the heat of solution is given. A kind that takes over 0.3 eV more than the cheapest is rare, and its binding doesn't count."]}, "run_times": {"this_property": ["Choice of a supercell: 3 s on 16 vCPUs (AMD EPYC).", "r²SCAN single point, 3 runs (4 atoms, 3,456 k-points): 6 to 10 s each on 4 vCPUs (AMD EPYC), summing to 26 s.", "r²SCAN single point, 16 runs: from 36 s (64 atoms, 3×3×3 k-mesh, spin-polarised) to 3.7 min (63 atoms, 6×6×6 k-mesh) on 16 vCPUs (AMD EPYC), summing to 25 min.", "r²SCAN relaxation in a fixed cell, 14 runs (3×3×3 k-mesh): from 21 s (64 atoms, 3 steps) to 2.6 min (63 atoms, 7 steps) on 16 vCPUs, summing to 12 min.", "Together these used 10 vCPU-hours.", "Its runs, timed or not, include those on the perfect crystal, but not any shared ones behind its elements' energies and its competing phases."]}}